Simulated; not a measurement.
{"formula": "Li2TlMnBr6", "space_group": "R-3", "property": "altermagnetism and spin splitting", "method": {"name": "r²SCAN+U+rVV10 (U = 1.7 eV on Mn)", "program": "dft", "known_error": "Its classing of a given order agreed with a second analysis for all 137 antiferromagnets in our tests, so it is as sure as the calculated order and structure."}, "notes": ["These values belong to the calculated collinear order, which may well not be the real one, and another order would have others.", "The values leave out spin–orbit coupling.", "The remaining notes are on the crystal's structure and ground state.", "In our tests on five chlorides and bromides, the gap in r²SCAN with a U was up to 1.5 eV too narrow.", "r²SCAN+U+rVV10 can choose the wrong magnetic order, or give one to a crystal that really has none."], "caution": "The crystal's structure or ground state is in some doubt; see the notes after the results.", "values": {"is_altermagnet": false, "largest_spin_moment_within_a_sphere_μB": 4.49}, "structure": {"cell": {"a": 6.75, "c": 42.492}, "sites": [["Li", "6c", 0, 0, 0.0842], ["Li", "6c", 0, 0, 0.4105], ["Tl", "3a", 0, 0, 0], ["Tl", "3b", 0, 0, 0.5], ["Mn", "6c", 0, 0, 0.256], ["Br", "18f", 0.0011, 0.3286, 0.7051], ["Br", "18f", 0.0038, 0.3435, 0.8899]], "relaxed_in": "r²SCAN+U+rVV10 (U = 1.7 eV on Mn)", "starting_structure": "a calculated one from the Alexandria database"}, "ground_state": {"method": "r²SCAN+U+rVV10", "program": "dft", "energy_above_hull_meV_per_atom": 46, "magnetic_order": "antiferromagnetic"}, "notes_on_the_results": {"notes": ["In the calculated order, spins are parallel out to 6.75 Å, and opposed in all of the Mn–Mn pairs at 7.64 Å and in none at 8.54 Å. The real crystal's pattern can be another.", "It isn't an altermagnet, since a translation takes one spin's atoms to the other's, which makes the two spins' bands the same at every k-point. None of the orders that were searched is one.", "The remaining notes are on the crystal's structure and ground state.", "The crystal's relaxation began in space group P-1 with 10 atoms in the primitive cell, and ended within 0.03 Å of the higher symmetry of space group R-3.", "Against the structure on which the magnetic orders were first compared, the lowest one's relaxation strains the crystal by up to 3.4% and shifts atoms by up to 0.41 Å."]}}